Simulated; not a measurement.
{"formula": "Zr2SiAsTe2", "space_group": "P-4m2", "property": "optical response and colour of a metal", "method": {"name": "r²SCAN+rVV10", "program": "dft", "known_error": "In our tests on 21 metals, its reflectance near 633 nm missed the measured one by 4 percentage points in the median, but by 19 to 28 in copper, TiN and AuAl₂, and in an earlier test by 38 in VN."}, "notes": ["The spectrum is that of independent particles, without local fields or spin–orbit coupling. The free electrons' damping isn't calculated, but taken as 0.1 eV. The transitions between bands are smeared by 0.1 eV, and their lifetimes, which would smooth peaks and dips, are left out.", "A reflectance is a flat surface's at normal incidence, and the colour is that of its mirror reflection in daylight. They and ε are means over polarisations. The film is free-standing and has that mean ε, and the sunlight is AM1.5G. The sphere is far smaller than the wavelength, and a value for a range is a mean over photon energy.", "Local fields would change ε most for light polarised perpendicular to its layers.", "The lowest plasmon is taken as the first energy at which ε₁ rises through zero with an ε₂ under 2, or under 5 if that zero is sharp. The strongest peak of energy loss can lie far higher. Over 8 eV ε₁ often grazes zero, so the plasmon can be many eV wide, and another zero could have counted. Its energy hasn't been tested against measurement."], "values": {"unscreened_plasma_energy_of_free_electrons_eV": 3.84, "least_unscreened_plasma_energy_over_polarisations_eV": 1.18, "polarisation_of_plasmon_and_onset": "across c", "lowest_plasmon_eV": 17.79, "interband_onset_eV": null, "reflectance_percent": {"450 nm": 45, "550 nm": 42, "633 nm": 42, "650 nm": 42}, "permittivity_at_633_nm": {"ε1": 13, "ε2": 12}, "interband_ε2": {"0.5 eV": 9.2, "0.75 eV": 7.8, "1 eV": 6.0, "1.25 eV": 4.1, "1.5 eV": 5.2, "2 eV": 12, "3 eV": 15, "5 eV": 12}, "colour_CIELAB": {"L*": 71, "a*": 0, "b*": -3, "C*": 3}, "sunlight_absorbed_by_an_opaque_piece_percent": 57, "daylight_through_a_10_nm_film_percent": 30, "width_of_hyperbolic_range_eV": 0.65, "absorption_of_a_small_sphere_in_water_um2_per_um3": {"400 to 700 nm": 9.1, "700 to 1350 nm": 6.6}, "mean_interband_ε2_from_800_to_2500_nm": 6.2}, "structure": {"cell": {"a": 3.735, "c": 10.018}, "sites": [["Zr", "2g", 0, 0.5, 0.2072], ["Si", "1a", 0, 0, 0], ["As", "1b", 0.5, 0.5, 0], ["Te", "2g", 0, 0.5, 0.6559]], "relaxed_in": "r²SCAN+rVV10", "starting_structure": "a calculated one from the Materials Project"}, "ground_state": {"method": "r²SCAN+rVV10", "program": "dft", "energy_above_hull_meV_per_atom": 14, "magnetic_order": "none"}, "notes_on_the_results": {"notes": ["The free electrons' plasma energy is 3.84 eV (4.6 across c and 1.2 along c). The plasmon is given for light polarised across c, where the crystal conducts best. That polarisation's ε₁ first rises through zero at 1.16 eV, but with an ε₂ of 5.5 that is too damped to count as a plasmon. The lowest zero that is sharp, or has little loss, is the plasmon at 17.79 eV.", "Up to 8 eV, the mean ε₂ of the transitions between bands has a local peak of 16 at 3.1 eV. For light polarised across c, the ε₂ of the transitions between bands is already over 1 at 0.3 eV, the lowest energy that is looked at, so no onset is given. A clear window, in which it stays under 1 just above the plasmon, is looked for only where the plasmon lies under 5 eV.", "At 633 nm, depending on the polarisation, it reflects 43% across c and 40% along c, a contrast of 3 points.", "Between 0.5 and 5 eV, a small sphere of it in water absorbs with its most prominent peak at 1.09 eV, where its cross-section for each volume is 14 μm² per μm³ and ε is −2.8 + 5.9i for the polarisation that absorbs most. By 5 eV that cross-section has risen further, to 40. The sphere's plasmon needs ε₁ near −3.5 and a small ε₂.", "From 0.34 eV to 0.99 eV the crystal is hyperbolic: ε₁ is negative for one polarisation and positive for another, and in both larger in size than ε₂. The loss matters least at 0.68 eV, where ε is −31 + 16i across c and 14 + 7.7i along c. Its lower end is set by the positive ε₁, and just beyond it ε is 11 + 11i along c. Its upper end is set by the negative ε₁, and just beyond it ε is −7.1 + 7.3i across c."]}, "run_times": {"this_property": ["r²SCAN+rVV10 single point with independent-particle optics (6 atoms, 384 k-points, 192-point k-mesh for the optics, 89 bands, k·p interpolation between the k-points): 50 s on 4 vCPUs (AMD EPYC)."]}}